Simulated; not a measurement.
{"formula": "BN", "crystal": "cubic BN", "space_group": "F-43m", "property": "how much a point defect lowers the lattice thermal conductivity", "of": {"defect": "F between the atoms", "charge": -1, "unpaired_electrons": 0, "masses_amu": {"F": 19.0}, "1e20_per_cm3_as_percent_of_the_atoms": 0.059}, "series": ["Defects between the atoms in cubic BN, at a charge of −1, as scatterers of heat", "F between the atoms in cubic BN, at each charge, as a scatterer of heat", "F between the atoms in different crystals, at a charge of −1, as a scatterer of heat"], "method": {"programs": "VASP 6.6.1 for the forces, phono3py 4.13 for three-phonon scattering and the Boltzmann equation, FourPhonon 1.3 for four-phonon scattering, and our own scripts for the sum over the three lowest branches, isotope scattering (by Tamura's formula), relaxations, force constants and T-matrix", "steps": ["The defect's spin and starting structure were taken from a separate search of ours in VASP, among several structures. By that search's energies in r²SCAN, set against HSE06's band edges, this is its stable charge for Fermi levels from 3.84 to 5.79 eV above the valence-band top, in a gap of 5.79 eV.", "It was relaxed in r²SCAN in supercells of 64 and 216 sites, and from r²SCAN's structure in HSE06 and in PBEsol in 64, each at that method's own lattice constants, in a uniform background charge. Since one k-point can distort a defect in the small supercell, r²SCAN relaxed it there with 4 symmetric ones, and the force that one alone then leaves was taken out of the other two methods' relaxations. Its distances and stretching constants are given for the large supercell in r²SCAN, and for the small one in the other two.", "In each of those, force constants were calculated for the guest and its first neighbours, and for any far-moved or spin-bearing atoms and their neighbours, by moves of ±0.02 Å, with symmetry used for equivalent atoms. HSE06 and PBEsol take the change from the small supercell to the large one from r²SCAN. Further out, to about 7 Å, the change in the force constants comes from the defect's strain and the pure crystal's third-order constants.", "Each phonon's rate of scattering is the T-matrix's, which holds to all orders for one defect in an endless crystal (after Mingo and others, 2010). It's averaged over the defect's orientations, multiplied by the concentration, and added to the phonon's other rates. A rate that is given for a frequency is a weighted mean over the phonons within about 12% of it, each scaled to it as the fourth power (or within about 20% and as the square, for the pure crystal's). So near a sharp resonance it can be far from the rate at that very frequency. Mass and bonds interfere, so their separate parts don't add up to the whole. A resonance here is a frequency at which one scattering channel's phase shift rises through an odd multiple of π/2, where that channel scatters as strongly as it can. It may be sharp or very broad, and is counted only if the shift goes on by at least 0.1π before it falls back. The shifts are found with the crystal's spectrum smoothed over about 0.2% of its highest frequency, so a resonance that needs a sharper feature of that spectrum, such as a flat band's edge, isn't counted. In 200 tests on coarser grids of frequencies and wavevectors, 96% gave the same result within 3%. In the others the lowest resonance moved by up to 60%, or was found on only one grid.", "The pure crystal was relaxed in each method, at 0 K and with no thermal expansion. HSE06's was relaxed in r²SCAN with the hybrid's change in the forces and stress added, as found in a supercell of 64 atoms.", "Its harmonic force constants come from moving each atom by ±0.02 Å, in r²SCAN in a supercell of 216 atoms. HSE06's and PBEsol's are those, plus the method's own difference from r²SCAN in 64 atoms. Each supercell has one k-point, away from Γ, and a cutoff of 420 eV. The dipoles' long-range part has VASP's Born charges in PBEsol, and the electronic permittivity in r²SCAN from our DFT code. It's multiplied by 0.97 in HSE06 and 0.83 in PBEsol, as fitted to their distant force constants.", "Its third- and fourth-order constants were fitted to the forces in small, randomly shaken supercells, in r²SCAN and in PBEsol. HSE06 has no fit of its own. It takes r²SCAN's, with the third order multiplied by 1.06, the ratio of the two methods' cubic forces in one shaken supercell.", "The conductivity is the lattice's alone, with three-phonon, four-phonon and natural isotope scattering, and is a mean over directions unless one is named. Relaxation times were summed over a mesh of 29,791 wavevectors, except in the three lowest branches, which our own script summed over 6,000 distinct ones that crowd towards Γ. There the three- and four-phonon rates are interpolated, with the three-phonon ones near Γ calculated on meshes two and four times as fine. For longer waves than were calculated, both are taken to fall as the square of the frequency. What the full solution of the Boltzmann equation adds to the relaxation times' result was taken from a mesh of 9,261 wavevectors, and the tunnelling between branches was added."], "known_error": "This method missed our pass mark against measurements at 300 K. For 11 impurities that give few free carriers, r²SCAN's added thermal resistivity is typically off by a factor of 1.6, either way, where the mark was 1.5. The worst three are off by 2.5 to 3, and the conductivity itself typically by 22%. Of 21 pairs of their samples that differ clearly, 15 are in the right order. A twelfth impurity gave no result. No interstitial is in that check. It's much worse for dopants that give free carriers. For five in Si, 3C-SiC and GaN, the measured added resistivity is typically four times r²SCAN's, and can be far more, probably because the carriers' own scattering is left out. So these values aren't those of a crystal with that many free carriers. The change in the force constants is cut off beyond the nearest atoms, in every method alike. Against r²SCAN's own forces for a frozen sound wave, on ten dopants, that put the bonds' part of the scattering off by about 10% in the middle of the acoustic band, and by a typical factor of 1.5 (2.7 at worst) at the lowest frequencies tested, either way. Against published calculations of 12 defects, r²SCAN's added resistivity is within 40% for nine. For three shallow dopants it's about two to four times smaller than theirs, which we haven't explained."}, "results": {"r²SCAN": {"mean_conductivity_at_300_K_without_free_carriers_W_per_m_K": {"pure": 788, "1e17 per cm³": 786, "1e18 per cm³": 768, "1e19 per cm³": 641, "1e20 per cm³": 316, "1e21 per cm³": 109}, "defects_per_cm3_that_lower_it_by": {"a tenth": 4.5e+18, "half": 5.8e+19}, "with_1e20_defects_per_cm3": {"fall_at_300_K_percent": 60, "added_thermal_resistivity_at_300_K_m_K_per_kW": 1.9, "conductivity_at_300_K_with_part_of_the_scattering_W_per_m_K": {"the change of the bonds alone, as if the guest had no mass": 311}, "other_conductivities_W_per_m_K": {"at 200 K": {"pure": 1530, "with_defects": 549}, "at 400 K": {"pure": 588, "with_defects": 259}, "at 600 K": {"pure": 414, "with_defects": 214}, "with boundaries that limit free paths to 20 nm, at 300 K": {"pure": 67.5, "with_defects": 50.1}, "with boundaries that limit free paths to 100 nm, at 300 K": {"pure": 216, "with_defects": 110}, "with boundaries that limit free paths to 1000 nm, at 300 K": {"pure": 535, "with_defects": 195}}, "below_which_half_of_the_heat_is_carried_by_relaxation_times_at_300_K": {"frequency_THz": {"pure": 11}, "free_path_nm": {"pure": 270}}, "mean_scattering_rates_of_phonons_at_300_K_per_ns": {"3 THz": {"by_the_defects": 0.61, "by_their_bonds_alone": 0.55, "in_the_pure_crystal": 5.4}, "4 THz": {"by_the_defects": 2.1, "by_their_bonds_alone": 1.8, "in_the_pure_crystal": 9.0}, "6 THz": {"by_the_defects": 14, "by_their_bonds_alone": 11, "in_the_pure_crystal": 19}, "8 THz": {"by_the_defects": 370, "by_their_bonds_alone": 39, "in_the_pure_crystal": 27}, "12 THz": {"by_the_defects": 140, "by_their_bonds_alone": 300, "in_the_pure_crystal": 39}, "16 THz": {"by_the_defects": 180, "by_their_bonds_alone": 210, "in_the_pure_crystal": 69}}}, "lowest_resonance": {"frequency_THz": 7.9}, "the_guest's_neighbours": [{"to": "4 B", "distance_Å": 1.59, "stretching_constant_eV_per_Å2": -1.3}, {"to": "6 N", "distance_Å": 1.97, "stretching_constant_eV_per_Å2": 20.5}], "principal_stiffnesses_against_moving_that_atom_alone_eV_per_Å2": {"F": [30.5, 30.5, 30.5]}}, "HSE06": {"mean_conductivity_at_300_K_without_free_carriers_W_per_m_K": {"pure": 879, "1e17 per cm³": 876, "1e18 per cm³": 855, "1e19 per cm³": 712, "1e20 per cm³": 355, "1e21 per cm³": 125}, "defects_per_cm3_that_lower_it_by": {"a tenth": 4.4e+18, "half": 5.8e+19}, "with_1e20_defects_per_cm3": {"fall_at_300_K_percent": 60, "added_thermal_resistivity_at_300_K_m_K_per_kW": 1.7, "conductivity_at_300_K_with_part_of_the_scattering_W_per_m_K": {"the change of the bonds alone, as if the guest had no mass": 353}, "other_conductivities_W_per_m_K": {"at 200 K": {"pure": 1720, "with_defects": 626}, "at 400 K": {"pure": 651, "with_defects": 287}, "at 600 K": {"pure": 460, "with_defects": 236}, "with boundaries that limit free paths to 20 nm, at 300 K": {"pure": 69.4, "with_defects": 52.2}, "with boundaries that limit free paths to 100 nm, at 300 K": {"pure": 226, "with_defects": 118}, "with boundaries that limit free paths to 1000 nm, at 300 K": {"pure": 579, "with_defects": 213}}, "below_which_half_of_the_heat_is_carried_by_relaxation_times_at_300_K": {"frequency_THz": {"pure": 11}, "free_path_nm": {"pure": 310}}, "mean_scattering_rates_of_phonons_at_300_K_per_ns": {"3 THz": {"by_the_defects": 0.51, "by_their_bonds_alone": 0.45, "in_the_pure_crystal": 4.7}, "4 THz": {"by_the_defects": 1.7, "by_their_bonds_alone": 1.5, "in_the_pure_crystal": 8.4}, "6 THz": {"by_the_defects": 11, "by_their_bonds_alone": 8.5, "in_the_pure_crystal": 16}, "8 THz": {"by_the_defects": 320, "by_their_bonds_alone": 31, "in_the_pure_crystal": 23}, "12 THz": {"by_the_defects": 130, "by_their_bonds_alone": 300, "in_the_pure_crystal": 35}, "16 THz": {"by_the_defects": 170, "by_their_bonds_alone": 190, "in_the_pure_crystal": 65}}}, "lowest_resonance": {"frequency_THz": 8.2}, "the_guest's_neighbours": [{"to": "4 B", "distance_Å": 1.59, "stretching_constant_eV_per_Å2": -1.4}, {"to": "6 N", "distance_Å": 1.96, "stretching_constant_eV_per_Å2": 21.4}], "principal_stiffnesses_against_moving_that_atom_alone_eV_per_Å2": {"F": [31.0, 31.0, 31.0]}}, "PBEsol": {"mean_conductivity_at_300_K_without_free_carriers_W_per_m_K": {"pure": 844, "1e17 per cm³": 841, "1e18 per cm³": 820, "1e19 per cm³": 681, "1e20 per cm³": 339, "1e21 per cm³": 119}, "defects_per_cm3_that_lower_it_by": {"a tenth": 4.2e+18, "half": 5.8e+19}, "with_1e20_defects_per_cm3": {"fall_at_300_K_percent": 60, "added_thermal_resistivity_at_300_K_m_K_per_kW": 1.8, "conductivity_at_300_K_with_part_of_the_scattering_W_per_m_K": {"the change of the bonds alone, as if the guest had no mass": 341}, "other_conductivities_W_per_m_K": {"at 200 K": {"pure": 1640, "with_defects": 597}, "at 400 K": {"pure": 626, "with_defects": 275}, "at 600 K": {"pure": 436, "with_defects": 225}, "with boundaries that limit free paths to 20 nm, at 300 K": {"pure": 69.5, "with_defects": 52.0}, "with boundaries that limit free paths to 100 nm, at 300 K": {"pure": 225, "with_defects": 116}, "with boundaries that limit free paths to 1000 nm, at 300 K": {"pure": 566, "with_defects": 207}}, "below_which_half_of_the_heat_is_carried_by_relaxation_times_at_300_K": {"frequency_THz": {"pure": 11}, "free_path_nm": {"pure": 290}}, "mean_scattering_rates_of_phonons_at_300_K_per_ns": {"3 THz": {"by_the_defects": 0.57, "by_their_bonds_alone": 0.5, "in_the_pure_crystal": 5.2}, "4 THz": {"by_the_defects": 1.9, "by_their_bonds_alone": 1.7, "in_the_pure_crystal": 9.2}, "6 THz": {"by_the_defects": 13, "by_their_bonds_alone": 9.5, "in_the_pure_crystal": 17}, "8 THz": {"by_the_defects": 280, "by_their_bonds_alone": 34, "in_the_pure_crystal": 23}, "12 THz": {"by_the_defects": 130, "by_their_bonds_alone": 280, "in_the_pure_crystal": 37}, "16 THz": {"by_the_defects": 170, "by_their_bonds_alone": 200, "in_the_pure_crystal": 69}}}, "lowest_resonance": {"frequency_THz": 8.3}, "the_guest's_neighbours": [{"to": "4 B", "distance_Å": 1.59, "stretching_constant_eV_per_Å2": -0.5}, {"to": "6 N", "distance_Å": 1.96, "stretching_constant_eV_per_Å2": 20.0}], "principal_stiffnesses_against_moving_that_atom_alone_eV_per_Å2": {"F": [29.9, 29.9, 29.9]}}}, "agreement": "At 300 K, 1e20 of these defects per cm³ lower the mean conductivity by 60% in r²SCAN, 60% in HSE06 and 60% in PBEsol. So the methods agree closely on the added resistivity, whose largest value is 1.13 times the smallest. The lowest resonance is at 7.9 THz in r²SCAN, 8.2 THz in HSE06 and 8.3 THz in PBEsol.", "structure": {"host": {"cell_in_Å": {"r²SCAN": {"a": 3.613}, "HSE06": {"a": 3.597}, "PBEsol": {"a": 3.607}}, "sites_in_r²SCAN": [["B", "4a", 0.0, 0.0, 0.0], ["N", "4c", 0.25, 0.25, 0.25]], "starting_structure": "a measured one from the Crystallography Open Database"}, "the_guest's_place_in_r²SCAN_as_fractions_of_the_cell": [0.25, 0.25, 0.75], "nearby_atoms_in_r²SCAN_in_Å_from_the_guest_with_x_along_a_and_y_in_the_plane_of_a_and_b": [["F", 0.0, 0.0, 0.0], ["B", -0.92, -0.92, 0.92], ["B", 0.92, 0.92, 0.92], ["B", -0.92, 0.92, -0.92], ["B", 0.92, -0.92, -0.92], ["N", 0.0, 0.0, 1.97], ["N", -1.97, 0.0, 0.0], ["N", 0.0, 1.97, 0.0], ["N", 0.0, -1.97, 0.0], ["N", 1.97, 0.0, 0.0], ["N", 0.0, 0.0, -1.97]]}, "notes": {"on all the methods": ["These values are for this defect alone, spread at random, with no clusters or precipitates. The higher concentrations may be far more than the crystal can dissolve.", "A charged defect comes with free carriers or with other defects that balance its charge, and their own scattering is left out, as is any heat that carriers conduct. For a shallow dopant, the free carriers can scatter more than the dopant does.", "The charge's pull on the ions is included only within the supercell. In 16 tests in r²SCAN, carrying it on to 11 Å by Coulomb's law typically raised the added resistivity by about 10% (from −4 to +21%), so it's probably a little low here, unless other charges screen that pull. The rates at the lowest frequencies typically rose by half, and at most nearly threefold, while some others fell. In 56 more tests it moved the lowest resonance by over 10% in about a tenth, and at most by a factor of two.", "Spin–orbit coupling is left out.", "In r²SCAN, the added resistivity at 1e20 per cm³ changes by 1.7% without the finest mesh of wavevectors, by relaxation times.", "The pure crystal's own force constants and scattering rates were calculated once beforehand, in 86 core-hours, which the runs below leave out.", "VASP prints its BRMIX warning once in a charged cell's first, rough run, since that starts from neutral atoms' density. That one is harmless."]}, "run_times": ["r²SCAN relaxation in VASP (65 atoms): 209 s on 32 vCPUs (AMD EPYC).", "r²SCAN relaxation in VASP, 2 runs (65 to 217 atoms): 26 to 1,456 s each on 16 vCPUs (AMD EPYC).", "r²SCAN force constants in VASP, 3 runs (65 to 217 atoms): 398 to 1,812 s each on 16 vCPUs (AMD EPYC, Intel Xeon).", "the change in the force constants, and the supercell's stability, 4 runs: 1 to 2 s each on 4 vCPUs (AMD EPYC).", "the T-matrix, and the Boltzmann equation in phono3py, 3 runs: 331 to 367 s each on 16 vCPUs (AMD EPYC, Intel Xeon).", "the scattering's phase shifts, for any resonances, 3 runs: 61 to 85 s each on 16 vCPUs (AMD EPYC, Intel Xeon).", "HSE06 relaxation in VASP (65 atoms): 125 s on 16 vCPUs (AMD EPYC).", "HSE06 force constants in VASP (65 atoms): 831 s on 16 vCPUs (AMD EPYC).", "PBEsol relaxation in VASP (65 atoms): 27 s on 16 vCPUs (AMD EPYC).", "PBEsol force constants in VASP (65 atoms): 354 s on 16 vCPUs (AMD EPYC)."]}